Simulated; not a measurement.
{"formula": "CsH3PO3F", "space_group": "P2_1/c", "property": "infrared spectrum", "method": {"name": "r²SCAN+rVV10, from the harmonic vibrations at Γ and the Born charges, with the response to a field in r²SCAN", "program": "dft", "known_error": "In our tests of r²SCAN on 200 measured infrared and Raman lines of 41 crystals, half of the frequencies were within 1.6% and nine in ten within 7%, soft ones worst, but no intensity was compared with a measurement."}, "notes": ["By symmetry, the optical modes are 27Ag + 27Bg, seen in Raman spectra alone; and 26Au + 25Bu, seen in infrared spectra alone.", "Only a few kinds of bond are examined in naming a mode's motion, so it may also stretch others.", "The lines are at their harmonic, transverse frequencies. Stability away from Γ wasn't calculated. Intensities are areas, averaged over directions and for a mole of the formula as it's written. A relative one has the largest as 100, and is null where symmetry forbids the line. Brackets give the direction of the field that is absorbed. Only the main shares of the kinetic energy are given.", "The remaining notes are on the crystal's structure and ground state.", "The gap in r²SCAN+rVV10 is typically 20 to 30% too narrow, by our tests."], "caution": "Some of these results are doubtful; see the notes after them.", "values": {"infrared_active_lines": 51, "strongest_line_cm-1": 1990, "its_intensity_km_per_mol": 2609, "total_intensity_km_per_mol": 11193, "highest_polar_longitudinal_frequency_cm-1": 2832, "lines": [{"frequency_cm-1": 29, "symmetry": "Au (∥ b)", "relative_intensity": 0, "raman_active": false, "kinetic_energy": "Cs 71%"}, {"frequency_cm-1": 30, "symmetry": "Bg", "relative_intensity": null, "raman_active": true, "kinetic_energy": "Cs 52%, O 25%, P 16%"}, {"frequency_cm-1": 32, "symmetry": "Bu (⊥ b)", "relative_intensity": 0, "raman_active": false, "kinetic_energy": "Cs 73%"}, {"frequency_cm-1": 42, "symmetry": "Ag", "relative_intensity": null, "raman_active": true, "kinetic_energy": "Cs 69%"}, {"frequency_cm-1": 47, "symmetry": "Ag", "relative_intensity": null, "raman_active": true, "kinetic_energy": "Cs 55%, O 25%, P 16%"}, {"frequency_cm-1": 50, "symmetry": "Au (∥ b)", "relative_intensity": 0, "raman_active": false, "kinetic_energy": "Cs 82%"}, {"frequency_cm-1": 52, "symmetry": "Bg", "relative_intensity": null, "raman_active": true, "kinetic_energy": "Cs 69%, O 18%"}, {"frequency_cm-1": 59, "symmetry": "Bg", "relative_intensity": null, "raman_active": true, "kinetic_energy": "Cs 94%"}, {"frequency_cm-1": 60, "symmetry": "Ag", "relative_intensity": null, "raman_active": true, "kinetic_energy": "Cs 94%"}, {"frequency_cm-1": 72, "symmetry": "Bg", "relative_intensity": null, "raman_active": true, "kinetic_energy": "O 45%, P 26%, Cs 16%", "motion": "shifts H₂PO₃ groups"}, {"frequency_cm-1": 75, "symmetry": "Bu (⊥ b)", "relative_intensity": 0, "raman_active": false, "kinetic_energy": "O 47%, Cs 24%, P 21%", "motion": "shifts H₂PO₃ groups"}, {"frequency_cm-1": 75, "symmetry": "Ag", "relative_intensity": null, "raman_active": true, "kinetic_energy": "Cs 40%, O 34%, P 20%"}, {"frequency_cm-1": 76, "symmetry": "Au (∥ b)", "relative_intensity": 0, "raman_active": false, "kinetic_energy": "O 49%, P 24%, Cs 19%", "motion": "shifts H₂PO₃ groups"}, {"frequency_cm-1": 79, "symmetry": "Bg", "relative_intensity": null, "raman_active": true, "kinetic_energy": "O 37%, Cs 35%, P 20%"}, {"frequency_cm-1": 80, "symmetry": "Bu (⊥ b)", "relative_intensity": 0, "raman_active": false, "kinetic_energy": "O 40%, Cs 35%, P 20%", "motion": "shifts H₂PO₃ groups"}, {"frequency_cm-1": 83, "symmetry": "Ag", "relative_intensity": null, "raman_active": true, "kinetic_energy": "O 49%, Cs 22%, P 15%"}, {"frequency_cm-1": 91, "symmetry": "Bg", "relative_intensity": null, "raman_active": true, "kinetic_energy": "O 41%, P 28%, Cs 20%", "motion": "shifts H₂PO₃ groups"}, {"frequency_cm-1": 92, "symmetry": "Au (∥ b)", "relative_intensity": 0, "raman_active": false, "kinetic_energy": "O 39%, Cs 31%, P 15%"}, {"frequency_cm-1": 96, "symmetry": "Bu (⊥ b)", "relative_intensity": 0, "raman_active": false, "kinetic_energy": "O 40%, P 26%, Cs 26%", "motion": "shifts H₂PO₃ groups"}, {"frequency_cm-1": 102, "symmetry": "Bg", "relative_intensity": null, "raman_active": true, "kinetic_energy": "O 84%", "motion": "turns H₂PO₃ groups"}, {"frequency_cm-1": 102, "symmetry": "Bu (⊥ b)", "relative_intensity": 0, "raman_active": false, "kinetic_energy": "O 68%, F 19%", "motion": "turns H₂PO₃ groups"}, {"frequency_cm-1": 104, "symmetry": "Au (∥ b)", "relative_intensity": 0, "raman_active": false, "kinetic_energy": "O 76%", "motion": "turns H₂PO₃ groups"}, {"frequency_cm-1": 106, "symmetry": "Ag", "relative_intensity": null, "raman_active": true, "kinetic_energy": "O 86%", "motion": "turns H₂PO₃ groups"}, {"frequency_cm-1": 112, "symmetry": "Ag", "relative_intensity": null, "raman_active": true, "kinetic_energy": "O 60%, P 20%"}, {"frequency_cm-1": 114, "symmetry": "Au (∥ b)", "relative_intensity": 0, "raman_active": false, "kinetic_energy": "O 68%, P 18%", "motion": "turns H₂PO₃ groups"}, {"frequency_cm-1": 119, "symmetry": "Bu (⊥ b)", "relative_intensity": 0, "raman_active": false, "kinetic_energy": "F 67%, Cs 16%", "motion": "shifts HF groups"}, {"frequency_cm-1": 121, "symmetry": "Bg", "relative_intensity": null, "raman_active": true, "kinetic_energy": "F 86%", "motion": "shifts HF groups"}, {"frequency_cm-1": 122, "symmetry": "Au (∥ b)", "relative_intensity": 0, "raman_active": false, "kinetic_energy": "F 71%, Cs 18%", "motion": "shifts HF groups"}, {"frequency_cm-1": 123, "symmetry": "Ag", "relative_intensity": null, "raman_active": true, "kinetic_energy": "F 86%", "motion": "shifts HF groups"}, {"frequency_cm-1": 133, "symmetry": "Au (∥ b)", "relative_intensity": 0, "raman_active": false, "kinetic_energy": "O 54%, F 24%"}, {"frequency_cm-1": 134, "symmetry": "Ag", "relative_intensity": null, "raman_active": true, "kinetic_energy": "O 61%, F 23%"}, {"frequency_cm-1": 138, "symmetry": "Bu (⊥ b)", "relative_intensity": 0, "raman_active": false, "kinetic_energy": "O 56%, F 33%"}, {"frequency_cm-1": 140, "symmetry": "Bg", "relative_intensity": null, "raman_active": true, "kinetic_energy": "O 85%", "motion": "turns H₂PO₃ groups"}, {"frequency_cm-1": 140, "symmetry": "Bu (⊥ b)", "relative_intensity": 1, "raman_active": false, "kinetic_energy": "F 52%, O 37%"}, {"frequency_cm-1": 146, "symmetry": "Bg", "relative_intensity": null, "raman_active": true, "kinetic_energy": "F 88%", "motion": "shifts HF groups"}, {"frequency_cm-1": 148, "symmetry": "Ag", "relative_intensity": null, "raman_active": true, "kinetic_energy": "F 73%", "motion": "shifts HF groups"}, {"frequency_cm-1": 152, "symmetry": "Au (∥ b)", "relative_intensity": 0, "raman_active": false, "kinetic_energy": "F 67%, O 22%", "motion": "shifts HF groups"}, {"frequency_cm-1": 212, "symmetry": "Bu (⊥ b)", "relative_intensity": 1, "raman_active": false, "kinetic_energy": "O 55%, F 36%"}, {"frequency_cm-1": 217, "symmetry": "Ag", "relative_intensity": null, "raman_active": true, "kinetic_energy": "O 70%, P 21%", "motion": "shifts H₂PO₃ groups"}, {"frequency_cm-1": 218, "symmetry": "Au (∥ b)", "relative_intensity": 1, "raman_active": false, "kinetic_energy": "O 71%, P 21%", "motion": "shifts H₂PO₃ groups"}, {"frequency_cm-1": 221, "symmetry": "Bg", "relative_intensity": null, "raman_active": true, "kinetic_energy": "O 60%, F 29%", "motion": "turns H₂PO₃ groups"}, {"frequency_cm-1": 333, "symmetry": "Au (∥ b)", "relative_intensity": 0, "raman_active": false, "kinetic_energy": "O 41%, F 38%"}, {"frequency_cm-1": 335, "symmetry": "Ag", "relative_intensity": null, "raman_active": true, "kinetic_energy": "O 40%, F 39%"}, {"frequency_cm-1": 398, "symmetry": "Bg", "relative_intensity": null, "raman_active": true, "kinetic_energy": "O 58%, F 27%"}, {"frequency_cm-1": 399, "symmetry": "Bu (⊥ b)", "relative_intensity": 0, "raman_active": false, "kinetic_energy": "O 59%, F 26%"}, {"frequency_cm-1": 421, "symmetry": "Bu (⊥ b)", "relative_intensity": 1, "raman_active": false, "kinetic_energy": "O 76%, P 17%", "motion": "bends H₂PO₃ groups"}, {"frequency_cm-1": 424, "symmetry": "Bg", "relative_intensity": null, "raman_active": true, "kinetic_energy": "O 76%, P 16%", "motion": "bends H₂PO₃ groups"}, {"frequency_cm-1": 429, "symmetry": "Au (∥ b)", "relative_intensity": 0, "raman_active": false, "kinetic_energy": "O 82%", "motion": "bends H₂PO₃ groups"}, {"frequency_cm-1": 429, "symmetry": "Ag", "relative_intensity": null, "raman_active": true, "kinetic_energy": "O 82%", "motion": "bends H₂PO₃ groups"}, {"frequency_cm-1": 539, "symmetry": "Bu (⊥ b)", "relative_intensity": 8, "raman_active": false, "kinetic_energy": "O 72%, P 20%", "motion": "bends H₂PO₃ groups"}, {"frequency_cm-1": 541, "symmetry": "Ag", "relative_intensity": null, "raman_active": true, "kinetic_energy": "O 71%, F 15%", "motion": "bends H₂PO₃ groups"}, {"frequency_cm-1": 541, "symmetry": "Au (∥ b)", "relative_intensity": 0, "raman_active": false, "kinetic_energy": "O 71%", "motion": "bends H₂PO₃ groups"}, {"frequency_cm-1": 558, "symmetry": "Bg", "relative_intensity": null, "raman_active": true, "kinetic_energy": "O 53%, P 39%", "motion": "bends H₂PO₃ groups"}, {"frequency_cm-1": 560, "symmetry": "Bu (⊥ b)", "relative_intensity": 0, "raman_active": false, "kinetic_energy": "O 54%, P 29%", "motion": "bends H₂PO₃ groups"}, {"frequency_cm-1": 562, "symmetry": "Bg", "relative_intensity": null, "raman_active": true, "kinetic_energy": "O 74%", "motion": "bends H₂PO₃ groups"}, {"frequency_cm-1": 565, "symmetry": "Ag", "relative_intensity": null, "raman_active": true, "kinetic_energy": "O 52%, P 37%", "motion": "bends H₂PO₃ groups"}, {"frequency_cm-1": 566, "symmetry": "Au (∥ b)", "relative_intensity": 7, "raman_active": false, "kinetic_energy": "O 52%, P 36%", "motion": "bends H₂PO₃ groups"}, {"frequency_cm-1": 911, "symmetry": "Bg", "relative_intensity": null, "raman_active": true, "kinetic_energy": "O 74%, P 23%", "motion": "stretches P–O"}, {"frequency_cm-1": 911, "symmetry": "Bu (⊥ b)", "relative_intensity": 0, "raman_active": false, "kinetic_energy": "O 74%, P 24%", "motion": "stretches P–O"}, {"frequency_cm-1": 915, "symmetry": "Ag", "relative_intensity": null, "raman_active": true, "kinetic_energy": "O 73%, P 25%", "motion": "stretches P–O"}, {"frequency_cm-1": 915, "symmetry": "Au (∥ b)", "relative_intensity": 10, "raman_active": false, "kinetic_energy": "O 73%, P 25%", "motion": "stretches P–O"}, {"frequency_cm-1": 972, "symmetry": "Bg", "relative_intensity": null, "raman_active": true, "kinetic_energy": "H 96%", "motion": "bends H₂PO₃ groups"}, {"frequency_cm-1": 972, "symmetry": "Bu (⊥ b)", "relative_intensity": 4, "raman_active": false, "kinetic_energy": "H 95%", "motion": "bends H₂PO₃ groups"}, {"frequency_cm-1": 986, "symmetry": "Ag", "relative_intensity": null, "raman_active": true, "kinetic_energy": "H 96%", "motion": "bends H₂PO₃ groups"}, {"frequency_cm-1": 986, "symmetry": "Au (∥ b)", "relative_intensity": 0, "raman_active": false, "kinetic_energy": "H 96%", "motion": "bends H₂PO₃ groups"}, {"frequency_cm-1": 1016, "symmetry": "Ag", "relative_intensity": null, "raman_active": true, "kinetic_energy": "H 89%", "motion": "bends H₂PO₃ groups"}, {"frequency_cm-1": 1017, "symmetry": "Au (∥ b)", "relative_intensity": 0, "raman_active": false, "kinetic_energy": "H 89%", "motion": "bends H₂PO₃ groups"}, {"frequency_cm-1": 1025, "symmetry": "Bu (⊥ b)", "relative_intensity": 5, "raman_active": false, "kinetic_energy": "H 85%", "motion": "bends H₂PO₃ groups"}, {"frequency_cm-1": 1027, "symmetry": "Ag", "relative_intensity": null, "raman_active": true, "kinetic_energy": "H 90%", "motion": "bends H₂PO₃ groups"}, {"frequency_cm-1": 1027, "symmetry": "Au (∥ b)", "relative_intensity": 2, "raman_active": false, "kinetic_energy": "H 91%", "motion": "bends H₂PO₃ groups"}, {"frequency_cm-1": 1028, "symmetry": "Bg", "relative_intensity": null, "raman_active": true, "kinetic_energy": "H 87%", "motion": "bends H₂PO₃ groups"}, {"frequency_cm-1": 1030, "symmetry": "Bu (⊥ b)", "relative_intensity": 0, "raman_active": false, "kinetic_energy": "H 85%", "motion": "bends H₂PO₃ groups"}, {"frequency_cm-1": 1030, "symmetry": "Bg", "relative_intensity": null, "raman_active": true, "kinetic_energy": "H 86%", "motion": "bends H₂PO₃ groups"}, {"frequency_cm-1": 1047, "symmetry": "Ag", "relative_intensity": null, "raman_active": true, "kinetic_energy": "O 69%, P 26%", "motion": "stretches P–O symmetrically"}, {"frequency_cm-1": 1047, "symmetry": "Au (∥ b)", "relative_intensity": 10, "raman_active": false, "kinetic_energy": "O 69%, P 26%", "motion": "stretches P–O symmetrically"}, {"frequency_cm-1": 1059, "symmetry": "Bu (⊥ b)", "relative_intensity": 29, "raman_active": false, "kinetic_energy": "O 58%, P 27%, H 15%", "motion": "stretches P–O"}, {"frequency_cm-1": 1095, "symmetry": "Bg", "relative_intensity": null, "raman_active": true, "kinetic_energy": "O 56%, P 30%", "motion": "stretches P–O symmetrically"}, {"frequency_cm-1": 1131, "symmetry": "Bu (⊥ b)", "relative_intensity": 11, "raman_active": false, "kinetic_energy": "H 56%, O 25%, P 19%"}, {"frequency_cm-1": 1140, "symmetry": "Ag", "relative_intensity": null, "raman_active": true, "kinetic_energy": "H 86%", "motion": "turns HF groups"}, {"frequency_cm-1": 1142, "symmetry": "Au (∥ b)", "relative_intensity": 3, "raman_active": false, "kinetic_energy": "H 85%", "motion": "turns HF groups"}, {"frequency_cm-1": 1142, "symmetry": "Bg", "relative_intensity": null, "raman_active": true, "kinetic_energy": "H 96%", "motion": "turns HF groups"}, {"frequency_cm-1": 1148, "symmetry": "Ag", "relative_intensity": null, "raman_active": true, "kinetic_energy": "O 46%, P 33%, H 21%", "motion": "stretches P–O antisymmetrically"}, {"frequency_cm-1": 1150, "symmetry": "Bu (⊥ b)", "relative_intensity": 21, "raman_active": false, "kinetic_energy": "H 46%, O 30%, P 23%"}, {"frequency_cm-1": 1155, "symmetry": "Au (∥ b)", "relative_intensity": 3, "raman_active": false, "kinetic_energy": "O 41%, P 30%, H 29%", "motion": "stretches P–O antisymmetrically"}, {"frequency_cm-1": 1162, "symmetry": "Bg", "relative_intensity": null, "raman_active": true, "kinetic_energy": "O 50%, P 40%", "motion": "stretches P–O antisymmetrically"}, {"frequency_cm-1": 1207, "symmetry": "Bu (⊥ b)", "relative_intensity": 8, "raman_active": false, "kinetic_energy": "H 95%", "motion": "turns HF groups"}, {"frequency_cm-1": 1214, "symmetry": "Au (∥ b)", "relative_intensity": 1, "raman_active": false, "kinetic_energy": "H 89%", "motion": "turns HF groups"}, {"frequency_cm-1": 1219, "symmetry": "Ag", "relative_intensity": null, "raman_active": true, "kinetic_energy": "H 94%", "motion": "turns HF groups"}, {"frequency_cm-1": 1221, "symmetry": "Bg", "relative_intensity": null, "raman_active": true, "kinetic_energy": "H 91%", "motion": "turns HF groups"}, {"frequency_cm-1": 1282, "symmetry": "Ag", "relative_intensity": null, "raman_active": true, "kinetic_energy": "H 88%", "motion": "bends H₂PO₃ groups"}, {"frequency_cm-1": 1284, "symmetry": "Au (∥ b)", "relative_intensity": 2, "raman_active": false, "kinetic_energy": "H 87%", "motion": "bends H₂PO₃ groups"}, {"frequency_cm-1": 1290, "symmetry": "Bu (⊥ b)", "relative_intensity": 4, "raman_active": false, "kinetic_energy": "H 93%", "motion": "bends H₂PO₃ groups"}, {"frequency_cm-1": 1295, "symmetry": "Bg", "relative_intensity": null, "raman_active": true, "kinetic_energy": "H 91%", "motion": "bends H₂PO₃ groups"}, {"frequency_cm-1": 1990, "symmetry": "Bu (⊥ b)", "relative_intensity": 100, "raman_active": false, "kinetic_energy": "H 90%", "motion": "stretches H–F"}, {"frequency_cm-1": 2005, "symmetry": "Ag", "relative_intensity": null, "raman_active": true, "kinetic_energy": "H 92%", "motion": "stretches H–F"}, {"frequency_cm-1": 2007, "symmetry": "Bg", "relative_intensity": null, "raman_active": true, "kinetic_energy": "H 92%", "motion": "stretches H–F"}, {"frequency_cm-1": 2098, "symmetry": "Au (∥ b)", "relative_intensity": 79, "raman_active": false, "kinetic_energy": "H 93%", "motion": "stretches H–F"}, {"frequency_cm-1": 2447, "symmetry": "Bu (⊥ b)", "relative_intensity": 2, "raman_active": false, "kinetic_energy": "H 97%", "motion": "stretches P–H"}, {"frequency_cm-1": 2447, "symmetry": "Bg", "relative_intensity": null, "raman_active": true, "kinetic_energy": "H 97%", "motion": "stretches P–H"}, {"frequency_cm-1": 2448, "symmetry": "Ag", "relative_intensity": null, "raman_active": true, "kinetic_energy": "H 97%", "motion": "stretches P–H"}, {"frequency_cm-1": 2448, "symmetry": "Au (∥ b)", "relative_intensity": 2, "raman_active": false, "kinetic_energy": "H 97%", "motion": "stretches P–H"}, {"frequency_cm-1": 2622, "symmetry": "Ag", "relative_intensity": null, "raman_active": true, "kinetic_energy": "H 92%", "motion": "stretches O–H"}, {"frequency_cm-1": 2622, "symmetry": "Au (∥ b)", "relative_intensity": 21, "raman_active": false, "kinetic_energy": "H 92%", "motion": "stretches O–H"}, {"frequency_cm-1": 2752, "symmetry": "Bu (⊥ b)", "relative_intensity": 87, "raman_active": false, "kinetic_energy": "H 93%", "motion": "stretches O–H"}, {"frequency_cm-1": 2812, "symmetry": "Bg", "relative_intensity": null, "raman_active": true, "kinetic_energy": "H 93%", "motion": "stretches O–H"}]}, "structure": {"cell": {"a": 5.521, "b": 4.825, "c": 18.029, "beta": 91.04}, "sites": [["Cs", "4e", 0.2195, 0.1689, 0.4146], ["H", "4e", 0.1688, 0.0756, 0.2271], ["H", "4e", 0.2493, 0.5317, 0.5551], ["H", "4e", 0.3214, 0.5964, 0.2422], ["P", "4e", 0.2979, 0.2256, 0.1739], ["O", "4e", 0.183, 0.1756, 0.0981], ["O", "4e", 0.2451, 0.5394, 0.1924], ["O", "4e", 0.4363, 0.6578, 0.3179], ["F", "4e", 0.2854, 0.6917, 0.5182]], "relaxed_in": "r²SCAN+rVV10", "starting_structure": "a measured one from the Crystallography Open Database"}, "ground_state": {"method": "r²SCAN+rVV10", "program": "dft", "energy_above_hull_meV_per_atom": 8, "magnetic_order": "none"}, "notes_on_the_results": {"notes": ["The second strongest line, at 2752 cm⁻¹, is 87% as strong as the strongest, so a small error could make them change places.", "The Born charges, as means over directions and each element's atoms, are 1.35 for Cs, 0.53 for H, 2.71 for P, −1.51 for O and −1.10 for F. A line's dipole needn't follow from the mean Born charges, since their principal values run from −0.31 to 2.19 for H, from 1.93 to 3.20 for P, from −2.46 to −0.82 for O and from −1.76 to −0.75 for F.", "A proton lies in a short hydrogen bond, which harmonic vibrations describe poorly."]}, "run_times": {"this_property": ["r²SCAN+rVV10 finite-difference Γ-point phonons with their ground state (36 atoms, 24 k-points): 5.7 min on 16 vCPUs (Intel Xeon).", "r²SCAN DFPT permittivity and Born charges with their ground state (36 atoms, 24 k-points, further k-points of its own for the field's response): 16 s on 16 vCPUs (Intel Xeon).", "Together these used 95 vCPU-minutes."]}}